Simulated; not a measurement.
{"formula": "VW2Si6", "space_group": "C222", "property": "Bader charges", "method": {"name": "r²SCAN, with Bader's analysis of the density", "program": "our DFT code", "known_error": "In our tests on over 100 crystals, our DFT code's and VASP's mean charges of an element differed by 0.01 e in the median, and by about 0.3 e at most, in perchlorates, where our DFT code's match a calculation with all the electrons."}, "notes": ["Sites are numbered by element in the order of the structure's list, and are given only where an element's atoms differ by 0.05 e or more.", "A Bader charge is not an oxidation state: in a salt it's usually smaller, and in an alloy it also counts how the atoms share the space.", "Our own script averages the atoms' charges, and gives any maximum of the density on a bond between two like atoms of a non-metal or metalloid to those atoms.", "Electrons between the atoms, as in an electride, count as an atom's unless the density has a maximum there.", "The values leave out spin–orbit coupling."], "structure": {"cell": {"a": 4.58, "b": 7.963, "c": 6.454}, "sites": [["V", "2a", 0, 0, 0], ["W", "4k", 0.25, 0.25, 0.6659], ["Si", "4g", 0, 0.3397, 0], ["Si", "8l", 0.2475, 0.4199, 0.328]], "relaxed_in": "r²SCAN", "starting_structure": "a calculated one from the Alexandria database"}, "values": {"mean_charges_e": {"V": 0.91, "W": 0.14, "Si": -0.2}, "charges_of_unlike_sites_e": {"Si1": -0.25, "Si2": -0.17}, "mean_basin_volumes_Å3": {"V": 9.6, "W": 15.1, "Si": 13.0}}, "ground_state": {"method": "r²SCAN", "program": "our DFT code", "energy_above_hull_meV_per_atom": 32, "magnetic_order": "none"}, "run_times": {"this_property": ["Our DFT code, r²SCAN single point with Bader charges (9 atoms, 768 k-points): 52 s on 4 vCPUs (AMD EPYC)."]}}